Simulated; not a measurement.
{"formula": "CuI", "space_group": "F-43m", "property": "an insulator's optical gap, which is its quasiparticle gap less the exciton's binding", "method": {"name": "G₀W₀ with the Wannier–Mott model, starting from the crystal as relaxed in r²SCAN+rVV10", "program": "dft", "as_run": ["Optical gap by G₀W₀, with the Wannier–Mott model in place of the Bethe–Salpeter equation, in the DFT code, from r²SCAN's states on its structure from r²SCAN+rVV10. Spin–orbit coupling, phonons and the ions' screening are left out."], "by_quantity": ["optical gap: G₀W₀ and the Wannier–Mott model, for the lowest exciton, which may be dark or indirect; with the binding by the Wannier–Mott model"], "in_general": "The lowest singlet exciton's binding energy is taken off G₀W₀'s gap from r²SCAN. Spin–orbit coupling, phonons and the ions' screening are left out. The result missed 45 measured optical gaps above 3 eV by 0.4 eV on average, against HSE06's 0.8. It averaged 0.3 eV too low above 5 eV. Those tests extrapolated the basis, where this calculation takes the DFT code's correction for it, and their errors needn't hold where compact d or f levels form a band edge. The DFT code calculates the quasiparticle levels and solves the equation. Our own scripts extrapolate both in k-points, apply the DFT code's correction for the incomplete basis, subtract the binding from the gap, and use the Wannier–Mott formula for an exciton that is too wide.", "caveats": ["No parameter was fitted to measurement, but r²SCAN is G₀W₀'s usual start here because it came nearest to measured gaps in tests, which may have included this crystal."]}, "notes": ["Optical gap by G₀W₀, with the Wannier–Mott model in place of the Bethe–Salpeter equation, in the DFT code, from r²SCAN's states on its structure from r²SCAN+rVV10. Spin–orbit coupling, phonons and the ions' screening are left out."], "caution": "Some of these results are doubtful; see the notes after them.", "structure": {"cell": {"a": 5.981}, "sites": [["Cu", "4a", 0, 0, 0], ["I", "4c", 0.25, 0.25, 0.25]], "relaxed_in": "r²SCAN+rVV10", "starting_structure": "a measured one from the Crystallography Open Database"}, "values": {"optical_gap_by_G₀W₀_and_the_Wannier–Mott_model_in_eV": "2.92 (with the binding by the Wannier–Mott model)", "energy_of_the_lowest_direct_exciton_by_G₀W₀_and_the_Wannier–Mott_model_in_eV": 2.92, "excess_of_the_least_direct_gap_over_the_band_gap_by_G₀W₀_before_the_exciton_in_eV": 0, "binding_energy_of_the_exciton_that_the_optical_gap_counts_in_eV": "0.05 (by the Wannier–Mott model)", "band_gap_by_G₀W₀_before_the_exciton_in_eV": 2.97, "is_found_to_have_a_dark_or_weak_lowest_exciton_with_no_bright_line_within_0.4_eV_(counted_as_no_if_its_brightness_isn't_calculated)": false}, "notes_on_the_results": {"notes": ["Band gap by G₀W₀: 2.97 eV, direct, at Γ.", "The bands' curvature at r²SCAN's least direct gap suggests an exciton with a radius of 23 Å, too wide for the equation's k-meshes, so the equation wasn't tried. The Wannier–Mott model stands in, with r²SCAN's masses and an electronic permittivity of 5.76 by perturbation theory. It gives a binding energy of 0.05 eV. The exciton's brightness isn't calculated.", "Optical gap: 2.92 eV, with a numerical error of about 0.25 eV. That error's share from the basis isn't measured for this crystal, but is taken as 40% of G₀W₀'s correction for it, and at least 0.25 eV.", "The compact d levels of Cu converge very slowly with the basis in GW, so where they form a band edge, the gap rests on the DFT code's correction for that basis, and may be off by a few tenths of an eV. Spin–orbit coupling narrows r²SCAN's gap by 0.15 eV, which isn't included."], "on_the_method": {"caveats": ["The bands' curvature at r²SCAN's least direct gap suggests an exciton with a radius of 23 Å, too wide for the equation's k-meshes, so the equation wasn't tried. The Wannier–Mott model stands in, with r²SCAN's masses and an electronic permittivity of 5.76 by perturbation theory. It gives a binding energy of 0.05 eV.", "The compact d levels of Cu converge very slowly with the basis in GW, so where they form a band edge, the gap rests on the DFT code's correction for that basis, and may be off by a few tenths of an eV."], "uncertainty_of_the_calculation": {"optical gap": "0.25 eV"}}}, "run_times": {"this_calculation": ["G₀W₀@r²SCAN quasiparticle energies with their ground state, 2 runs (2 atoms, 139 bands, 100 eV screening cutoff): 7 s (4×4×4 k-mesh) and 20 s (5×5×5 k-mesh) on 4 vCPUs (Intel Xeon).", "G₀W₀@r²SCAN quasiparticle energies without the basis correction, with their ground state (2 atoms, 5×5×5 k-mesh, 139 bands, 100 eV screening cutoff): 31 s on 4 vCPUs (Intel Xeon).", "G₀W₀@r²SCAN quasiparticle energies with the basis correction, with their ground state (2 atoms, 5×5×5 k-mesh, 100 bands, 101 eV screening cutoff): 25 s on 4 vCPUs (Intel Xeon).", "r²SCAN+rVV10 single point with band energies (2 atoms, 6×6×6 k-mesh, bands at 9 k-points): 2 s on 4 vCPUs (Intel Xeon).", "r²SCAN single point, 2 runs (2 atoms): 2 s (9×9×9 k-mesh) and 6 s (6×6×6 k-mesh) on 4 vCPUs (Intel Xeon).", "r²SCAN single point with band energies, 4 runs (2 atoms): from 2 s (6×6×6 k-mesh, bands at 8 k-points) to 4 s (9×9×9 k-mesh, bands at 53 k-points) on 4 vCPUs (Intel Xeon), summing to 11 s.", "r²SCAN DFPT permittivity and Born charges with their ground state (2 atoms, 432 k-points, 864-point k-mesh for the field's response in a reduced basis, 1,568-point k-mesh for the sum of the electric susceptibility): 35 s on 4 vCPUs (Intel Xeon).", "r²SCAN+SOC single point with band energies (2 atoms, 6×6×6 k-mesh, with a search for the band edges over many further k-points): 10 s on 4 vCPUs (Intel Xeon).", "Together these used 9.9 vCPU-minutes."]}}